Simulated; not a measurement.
{"formula": "Ba4CaMg", "space_group": "P4/mmm", "property": "surface energy and work function", "of": {"face": "(1 0 1)", "terminations": ["CaMg, with Ba at 1.44 Å beneath it as cut", "Ba, with Ba at 0.16 Å and Ba at 1.24 Å beneath it as cut"]}, "method": {"name": "r²SCAN on a slab", "program": "dft", "known_error": "In our r²SCAN tests on four faces of Fe and Ni, work functions were 0.25 to 1.0 eV too low, and Fe's mean surface energy matched measurement; other magnets' are untested."}, "notes": ["The slab was started in the crystal's magnetic order, and no other was tried at the face.", "The surface stress is rough: in our test on one face of a metal, it went from 0.8 to 1.9 N/m with the mesh and the thickness.", "The slab's two sides differ, so its energy and stress are their means, and any pair of numbers is in the order of the terminations.", "The slab is bare and stoichiometric. A learned potential (PET-OMat) chose its cut and starting positions, from which r²SCAN relaxed it, with its middle held. A reconstruction may have been missed, and no other thickness was tried."], "caution": "Some of these results are doubtful; see the notes after them.", "structure": {"cell": {"a": 4.433, "c": 16.691}, "sites": [["Ba", "2g", 0, 0, 0.3739], ["Ba", "2h", 0.5, 0.5, 0.1678], ["Ca", "1a", 0, 0, 0], ["Mg", "1d", 0.5, 0.5, 0.5]], "relaxed_in": "r²SCAN", "starting_structure": "a calculated one from the Alexandria database", "slab": {"atoms": 24, "thickness_A": 17.1, "surface_cell": {"a": 4.44, "b": 17.27, "gamma": 90.0}}}, "values": {"mean_surface_energy_J_per_m2": 0.39, "work_function_eV": [2.85, 2.4], "mean_tensile_surface_stress_averaged_over_directions_N_per_m": 0.2, "outer_atoms_move_out_from_slab_middle_A": [{"Ca": -0.46, "Mg": -0.3}, {"Ba": -0.18}]}, "ground_state": {"method": "r²SCAN", "program": "dft", "energy_above_hull_meV_per_atom": 22, "magnetic_order": "antiferromagnetic"}, "notes_on_the_results": {"notes": ["The atoms of so soft a crystal can stay where the learned potential left them, with forces under the limit, so the outer atoms' moves are unsure.", "The cut breaks 10.4 Ba–Ba (4.43 to 4.66 Å), 5.2 Ba–Ca (4.19 to 4.22 Å) and 5.2 Ba–Mg (3.77 to 3.78 Å) bonds per nm², for the two new faces together.", "Another cut of this face gives 0.4 J/m², as the mean of its two sides.", "Another cut of this face gives 0.42 J/m².", "The remaining notes are on the crystal's structure and ground state.", "DFT often gives a metal weak moments that the real one lacks, so this one's may not be real.", "In its magnetic order, a distortion shifts atoms by up to 0.02 Å, which is averaged out in the structure that is given."]}, "run_times": {"this_property": ["The learned potential PET-OMat, first guess at the structure, which DFT may not use (12 atoms): 10 s on 4 vCPUs (Intel Xeon).", "The learned potential PET-OMat, screening and relaxations of candidate slabs, 3 runs (at most 96 atoms): from 35 s (1 face) to 2.6 min (13 faces) on 16 vCPUs, summing to 3.9 min.", "r²SCAN relaxation in a fixed cell, 7 runs (spin-polarised, cell with vacuum): from 77 s (12 atoms, 45 k-points, 5 steps) to 27 min (36 atoms, 15 k-points, 5 steps) on 16 vCPUs, summing to 82 min.", "r²SCAN single point, 10 runs (spin-polarised): from 85 s (12 atoms, 91 k-points, cell with vacuum) to 19 min (36 atoms, 28 k-points, cell with vacuum) on 16 vCPUs, summing to 75 min.", "Together these used 43 vCPU-hours.", "These runs were for 7 cuts of its faces together."]}}